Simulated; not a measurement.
{"material": "amorphous Al₀.₆Si₀.₄O₁.₂₄N₀.₃₁ on GaN", "family": "amorphous insulators on GaN and silicon carbide", "design": {"channel": "GaN", "host": "Al", "guest": "Si", "share": 0.4, "nitrogen": 0.2}, "what": "one cell of amorphous Al₀.₆Si₀.₄O₁.₂₄N₀.₃₁", "formula": "Al29N15O59Si19", "method": "Quenched from the melt with the learned potential PET-MAD, which also gave the vibrations, and relaxed with its cell in r²SCAN (our DFT code). The gap with vibrations is from one snapshot, so its difference from the gap at rest is noisy. A gap is at Γ. It passes over one filled level for every 20 anions, and up to as many empty ones that are spread over fewer than ten atoms. The optical permittivity is from r²SCAN in VASP.", "check_against_measurements": {"summary": "Barriers for holes were compared with 18 photoemission values from three groups, mostly of simple oxides on GaN. A change of insulator within one group's values was 0.63 eV off, against 1.03 eV for predicting no change, but among the metal oxides alone it was hardly better than predicting no change. Barriers for electrons failed the same check (1.6 eV off, no better than no change), and oxynitrides, the interface's own dipole and the other properties are unchecked.", "properties": {"barrier for holes": {"bar": "missed, with an error in a change of 0.63 eV, where 0.5 was allowed and predicting no change gives 1.03", "least_change_taken_as_resolved": "0.65 eV"}}, "failed": {"barrier for electrons": "an error in a change of 1.63 eV, against a bar of 0.50 and 1.60 for predicting no change"}}, "known_limit": "Against 12 measured cases on GaN and SiC, ten of this method's conduction edges were within about 0.8 eV, as often high as low. MgO's was about 3 eV too low, and that of an oxide of Al and Ti 1.5 eV too high. So a change in the barrier for electrons between insulators was no better than predicting none.", "caveats": ["By our own rule, a cell is partly crystallised if its cations' strongest Bragg peak is over half a perfect crystal's. Glassy ones have 0.15 to 0.4 of it, and some lie between.", "The hybrid's gaps of these glasses can miss those of real films by about 2 eV either way. Silica's is 9.9 eV against a measured 8.9 (Afanas'ev and Stesmans, 2000), and MgO's barriers on GaN are 2.3 eV for holes and 0.1 for electrons, against a measured 1.2 and 2.8 (Supardan and colleagues, 2019)."], "quench_ps": 13.8, "partly_crystallised": false, "density_g_cm3": 2.605, "optical_permittivity_zz": 2.633, "gap_ev": {"r2scan": 4.17, "hse06": 5.109, "dielectric_dependent_pbe0": 7.025, "dielectric_dependent_pbe0_with_vibrations": 6.972}, "cations": {"Al": {"anions_around": 4.207, "median_bond_angstrom": 1.813}, "Si": {"anions_around": 4.105, "median_bond_angstrom": 1.664}}, "largest_force_left_ev_angstrom": 0.034, "structure_from_learned_potential": {"lattice_angstrom": [[11.709, 0.0, 0.0], [0.0, 11.709, 0.0], [0.0, 0.0, 11.709]], "sites_fractional": [["Al", 0.7524, 0.434, 0.6098], ["O", 0.2066, 0.1276, 0.5814], ["O", 0.5898, 0.1647, 0.6764], ["O", 0.4967, 0.5854, 0.5228], ["Si", 0.6288, 0.2637, 0.0906], ["Al", 0.1502, 0.9234, 0.3335], ["O", 0.1243, 0.7618, 0.8947], ["Si", 0.9208, 0.7893, 0.3674], ["Si", 0.8162, 0.2171, 0.2709], ["Al", 0.1014, 0.6943, 0.772], ["Si", 0.3882, 0.8722, 0.1661], ["O", 0.1783, 0.3577, 0.5816], ["O", 0.2036, 0.9447, 0.9755], ["O", 0.4222, 0.2952, 0.5762], ["O", 0.1439, 0.098, 0.8302], ["Al", 0.6989, 0.626, 0.9965], ["Al", 0.8315, 0.8892, 0.8396], ["O", 0.3617, 0.1521, 0.7483], ["Al", 0.0073, 0.4922, 0.7989], ["Si", 0.3624, 0.6266, 0.5046], ["N", 0.966, 0.9327, 0.9004], ["Si", 0.4987, 0.6953, 0.1725], ["N", 0.4571, 0.7934, 0.278], ["N", 0.2981, 0.6439, 0.3797], ["O", 0.0535, 0.8447, 0.1036], ["O", 0.5527, 0.1543, 0.4493], ["O", 0.887, 0.7158, 0.2464], ["Si", 0.0122, 0.3821, 0.2532], ["O", 0.074, 0.9743, 0.4776], ["N", 0.268, 0.8732, 0.4412], ["O", 0.3148, 0.405, 0.7439], ["O", 0.5049, 0.4006, 0.3546], ["O", 0.2482, 0.2249, 0.4014], ["Al", 0.0448, 0.3908, 0.4946], ["O", 0.9269, 0.4836, 0.9224], ["O", 0.2862, 0.546, 0.5789], ["O", 0.3732, 0.2552, 0.1988], ["O", 0.9999, 0.3581, 0.7347], ["O", 0.8488, 0.9046, 0.3759], ["Al", 0.5906, 0.5067, 0.4277], ["Si", 0.7575, 0.6618, 0.494], ["O", 0.5274, 0.3407, 0.8413], ["N", 0.7978, 0.165, 0.4084], ["Si", 0.9958, 0.6474, 0.5877], ["Al", 0.2805, 0.2522, 0.5447], ["Al", 0.7329, 0.0989, 0.7024], ["O", 0.4147, 0.6064, 0.7746], ["Al", 0.686, 0.8551, 0.6295], ["Al", 0.4601, 0.2563, 0.7289], ["Si", 0.0826, 0.8713, 0.9676], ["N", 0.7086, 0.5913, 0.3713], ["O", 0.2847, 0.4369, 0.2533], ["O", 0.3572, 0.4887, 0.9545], ["O", 0.3873, 0.7438, 0.5843], ["Al", 0.8031, 0.6717, 0.7464], ["O", 0.1237, 0.0633, 0.2902], ["O", 0.0991, 0.2731, 0.2191], ["Al", 0.242, 0.0758, 0.7173], ["Al", 0.7556, 0.63, 0.2287], ["O", 0.9759, 0.6566, 0.0557], ["O", 0.8948, 0.1303, 0.2008], ["O", 0.1307, 0.6429, 0.2074], ["O", 0.0978, 0.7486, 0.6194], ["Al", 0.4332, 0.4143, 0.2169], ["Al", 0.3623, 0.8927, 0.5685], ["O", 0.6225, 0.5146, 0.9297], ["Al", 0.122, 0.1242, 0.4462], ["Al", 0.41, 0.1421, 0.1026], ["N", 0.9566, 0.6301, 0.732], ["O", 0.8836, 0.3387, 0.2827], ["O", 0.3104, 0.1495, 0.9936], ["O", 0.5321, 0.3752, 0.0977], ["Si", 0.0293, 0.7238, 0.1672], ["O", 0.6918, 0.7822, 0.4998], ["Si", 0.9282, 0.529, 0.05], ["O", 0.7145, 0.303, 0.9919], ["Al", 0.4978, 0.675, 0.6728], ["Al", 0.1924, 0.5478, 0.3026], ["N", 0.0761, 0.4563, 0.3556], ["Si", 0.8862, 0.2822, 0.752], ["Si", 0.883, 0.237, 0.5022], ["O", 0.6933, 0.2473, 0.2126], ["O", 0.8696, 0.3776, 0.5267], ["Al", 0.9925, 0.089, 0.904], ["O", 0.7938, 0.5511, 0.0981], ["Al", 0.5289, 0.2984, 0.4674], ["Al", 0.6783, 0.3761, 0.8694], ["O", 0.6352, 0.3925, 0.5222], ["Al", 0.2441, 0.2909, 0.2683], ["N", 0.7419, 0.5892, 0.6211], ["Al", 0.1512, 0.8791, 0.5596], ["O", 0.5853, 0.7826, 0.7101], ["N", 0.7683, 0.3655, 0.7493], ["O", 0.4334, 0.7755, 0.0728], ["O", 0.9968, 0.446, 0.1317], ["Al", 0.7821, 0.0159, 0.4415], ["O", 0.8498, 0.188, 0.639], ["O", 0.4657, 0.5653, 0.1895], ["Si", 0.5677, 0.0778, 0.5614], ["O", 0.6399, 0.6898, 0.1328], ["O", 0.815, 0.8183, 0.7051], ["O", 0.8973, 0.1861, 0.8471], ["N", 0.1717, 0.5479, 0.7829], ["Si", 0.3204, 0.5198, 0.8268], ["O", 0.0642, 0.5272, 0.5724], ["O", 0.4704, 0.9855, 0.5772], ["N", 0.9074, 0.697, 0.4817], ["Al", 0.4938, 0.4355, 0.9621], ["O", 0.7421, 0.0028, 0.8103], ["O", 0.2581, 0.8469, 0.2288], ["Al", 0.0421, 0.1329, 0.179], ["O", 0.0492, 0.8105, 0.3191], ["O", 0.766, 0.7096, 0.892], ["O", 0.5507, 0.1576, 0.0613], ["Si", 0.2117, 0.4662, 0.6595], ["O", 0.2486, 0.9271, 0.6669], ["Si", 0.3244, 0.7797, 0.3409], ["Si", 0.1948, 0.0848, 0.9674], ["N", 0.0729, 0.1211, 0.0322], ["O", 0.4035, 0.003, 0.1542], ["N", 0.6977, 0.0058, 0.5721], ["N", 0.0189, 0.2342, 0.471]]}, "structure_after_r2scan": {"lattice_angstrom": [[11.513, 0.08, -0.051], [0.08, 11.746, -0.003], [-0.051, -0.003, 11.645]], "sites_fractional": [["Al", 0.7556, 0.4369, 0.6078], ["O", 0.195, 0.1175, 0.5753], ["O", 0.5901, 0.1672, 0.6905], ["O", 0.5011, 0.5813, 0.5248], ["Si", 0.6289, 0.2626, 0.0843], ["Al", 0.1493, 0.9223, 0.3343], ["O", 0.1243, 0.7604, 0.8957], ["Si", 0.9177, 0.7925, 0.3695], ["Si", 0.8153, 0.217, 0.2687], ["Al", 0.1007, 0.691, 0.7734], ["Si", 0.3857, 0.8732, 0.1633], ["O", 0.1783, 0.35, 0.5874], ["O", 0.1982, 0.9472, 0.9756], ["O", 0.4255, 0.3086, 0.5719], ["O", 0.134, 0.0949, 0.8243], ["Al", 0.7036, 0.6325, 0.9973], ["Al", 0.823, 0.8735, 0.8482], ["O", 0.3425, 0.176, 0.7151], ["Al", 0.0071, 0.486, 0.8013], ["Si", 0.3651, 0.6253, 0.5071], ["N", 0.9581, 0.929, 0.9043], ["Si", 0.4974, 0.6961, 0.1689], ["N", 0.4595, 0.7945, 0.2749], ["N", 0.3011, 0.6459, 0.3806], ["O", 0.0535, 0.8461, 0.1055], ["O", 0.5491, 0.1509, 0.4597], ["O", 0.883, 0.72, 0.2477], ["Si", 0.0143, 0.3811, 0.2519], ["O", 0.0697, 0.9689, 0.4719], ["N", 0.2719, 0.8732, 0.4443], ["O", 0.3224, 0.4037, 0.745], ["O", 0.5109, 0.3982, 0.3496], ["O", 0.2558, 0.2223, 0.4075], ["Al", 0.0486, 0.3873, 0.4919], ["O", 0.9241, 0.4901, 0.9238], ["O", 0.2886, 0.5405, 0.5755], ["O", 0.3747, 0.2527, 0.1938], ["O", 0.005, 0.3442, 0.7536], ["O", 0.8435, 0.9079, 0.3776], ["Al", 0.593, 0.5042, 0.4253], ["Si", 0.7514, 0.6677, 0.4953], ["O", 0.5277, 0.3512, 0.8422], ["N", 0.7934, 0.1693, 0.407], ["Si", 0.9969, 0.6447, 0.5875], ["Al", 0.286, 0.2388, 0.5597], ["Al", 0.7391, 0.0975, 0.7229], ["O", 0.422, 0.6017, 0.7738], ["Al", 0.6883, 0.8617, 0.6411], ["Al", 0.4492, 0.2804, 0.7272], ["Si", 0.0791, 0.8697, 0.9683], ["N", 0.7055, 0.5965, 0.372], ["O", 0.2882, 0.4349, 0.2557], ["O", 0.3557, 0.4943, 0.9571], ["O", 0.3921, 0.7407, 0.5888], ["Al", 0.8015, 0.672, 0.7437], ["O", 0.127, 0.0617, 0.2866], ["O", 0.1033, 0.2713, 0.2196], ["Al", 0.2333, 0.0744, 0.7123], ["Al", 0.7543, 0.6332, 0.2303], ["O", 0.976, 0.6599, 0.0595], ["O", 0.8948, 0.1282, 0.2006], ["O", 0.1342, 0.6435, 0.2079], ["O", 0.0996, 0.7461, 0.62], ["Al", 0.4359, 0.4139, 0.2138], ["Al", 0.3671, 0.8898, 0.5747], ["O", 0.6282, 0.5211, 0.9303], ["Al", 0.1229, 0.1232, 0.4393], ["Al", 0.4087, 0.1414, 0.0944], ["N", 0.9568, 0.6237, 0.7306], ["O", 0.8817, 0.3396, 0.2747], ["O", 0.3073, 0.1476, 0.9823], ["O", 0.5339, 0.3759, 0.0948], ["Si", 0.0304, 0.7274, 0.1722], ["O", 0.6857, 0.7884, 0.5071], ["Si", 0.9313, 0.5322, 0.0529], ["O", 0.7189, 0.303, 0.989], ["Al", 0.5099, 0.6686, 0.6728], ["Al", 0.1956, 0.5474, 0.3032], ["N", 0.0774, 0.4567, 0.355], ["Si", 0.8835, 0.2786, 0.7484], ["Si", 0.8832, 0.2398, 0.4987], ["O", 0.6896, 0.2436, 0.2089], ["O", 0.8774, 0.381, 0.5281], ["Al", 0.9781, 0.0828, 0.903], ["O", 0.7953, 0.5534, 0.1017], ["Al", 0.5325, 0.2971, 0.4655], ["Al", 0.6814, 0.3816, 0.869], ["O", 0.6423, 0.3898, 0.5176], ["Al", 0.2501, 0.2888, 0.2739], ["N", 0.7365, 0.5908, 0.6206], ["Al", 0.1511, 0.8786, 0.5599], ["O", 0.5951, 0.7753, 0.7195], ["N", 0.772, 0.3715, 0.7486], ["O", 0.4275, 0.7752, 0.0692], ["O", 0.0043, 0.4456, 0.1292], ["Al", 0.7794, 0.0209, 0.4459], ["O", 0.852, 0.1919, 0.6333], ["O", 0.4674, 0.5654, 0.1831], ["Si", 0.5699, 0.0804, 0.5765], ["O", 0.6402, 0.6947, 0.1301], ["O", 0.8245, 0.8156, 0.7045], ["O", 0.8685, 0.1663, 0.832], ["N", 0.1741, 0.5447, 0.7825], ["Si", 0.323, 0.5207, 0.826], ["O", 0.0687, 0.523, 0.5742], ["O", 0.4745, 0.9839, 0.5932], ["N", 0.906, 0.698, 0.4828], ["Al", 0.4967, 0.4461, 0.9638], ["O", 0.7248, 0.981, 0.8114], ["O", 0.257, 0.8496, 0.2307], ["Al", 0.043, 0.1344, 0.1763], ["O", 0.0479, 0.8091, 0.3171], ["O", 0.7711, 0.7184, 0.8939], ["O", 0.5498, 0.1589, 0.0491], ["Si", 0.2107, 0.4648, 0.656], ["O", 0.249, 0.9253, 0.6708], ["Si", 0.328, 0.7809, 0.3424], ["Si", 0.187, 0.0864, 0.9618], ["N", 0.0641, 0.1283, 0.0255], ["O", 0.4019, 0.0031, 0.1479], ["N", 0.7039, 0.0109, 0.5822], ["N", 0.0187, 0.2347, 0.46]]}, "run_times": ["r²SCAN and HSE06 on the channel's crystal in our DFT code (4 atoms): 11 s on 16 vCPUs (Intel Xeon).", "melt, quench and vibrations of the glass with PET-MAD, 6 runs (122 atoms): 1,473 to 1,569 s each on 4 vCPUs (Intel Xeon).", "r²SCAN relaxation of the glass in our DFT code, 6 runs (122 atoms): 117 to 403 s each on 16 vCPUs (AMD EPYC, Intel Xeon).", "levels of the glass in our DFT code, once with HSE06 and twice with dielectric-dependent PBE0, 6 runs (122 atoms): 204 to 504 s each on 16 vCPUs (Intel Xeon).", "melt and quench of the insulator on the channel with PET-MAD, 10 runs (311 atoms): 795 to 2,153 s each on 16 vCPUs (AMD EPYC, Intel Xeon).", "r²SCAN relaxation of the stack in our DFT code, 10 runs (401 atoms): 369 to 894 s each on 16 vCPUs (AMD EPYC, Intel Xeon)."]}